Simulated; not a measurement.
{"formula": "Y2AuN", "space_group": "Cmcm", "property": "magnetic moments under pressure", "method": {"name": "r²SCAN, from cells of slightly less and more volume with the shape and atoms relaxed, at 0 K", "program": "dft", "known_error": "In our tests of r²SCAN on three strongly magnetic metals, the net moment's fall with pressure was within 12% of the measured one in two of them, but three times too small in YFe₂, and in 29 crystals whose d ln m/d ln V was 1 or more, another meta-GGA found no magnetic order in half, and typically differed by a factor of two in the rest."}, "notes": ["The values leave out spin–orbit coupling."], "caution": "Some of these results are doubtful; see the notes after them.", "structure": {"cell": {"a": 3.489, "b": 17.742, "c": 4.91}, "sites": [["Y", "4c", 0, 0.0967, 0.25], ["Y", "4c", 0, 0.2904, 0.25], ["Au", "4c", 0, 0.4573, 0.25], ["N", "4c", 0, 0.7004, 0.25]], "relaxed_in": "r²SCAN", "starting_structure": "a calculated one from the Alexandria database"}, "values": {"log_moment_slope_with_log_volume": null, "hydrostatic_bulk_modulus_GPa": 111}, "ground_state": {"method": "r²SCAN", "program": "dft", "energy_above_hull_meV_per_atom": 139, "magnetic_order": "ferromagnetic", "kind_of_order_is_decided_in_this_method": false}, "notes_on_the_results": {"notes": ["With 2% less and more volume (steps of 0.02 in ln V), and the shape and atoms relaxed, in the same magnetic order, the pressure changes by +2.30 and −2.12 GPa, which is a bulk modulus of 111 GPa. Each 1% of volume changes a by 0.44%, b by 0.27% and c by 0.29%.", "The integral of the spin density's size, which is 0.14 μB per atom, changes by +3.91% when squeezed and by −2.32% when stretched. Those make no single slope, as where the spin state changes. The squeezed side alone gives a d ln m/d ln V of −1.96 and the stretched side −1.16, and neither counts as a result.", "The remaining notes are on the crystal's structure and ground state.", "The magnetic order is undecided, since a rougher run with opposed spins, which are slight within the atomic spheres, ended near or below parallel spins and wasn't followed up. DFT often gives a metal weak moments that the real one lacks, so this one's may not be real."]}, "run_times": {"this_property": ["r²SCAN relaxation in a fixed cell, 8 runs (8 atoms, 560 k-points, spin-polarised): from 24 s to 39 s (both of those: 4 steps) on 16 vCPUs (Intel Xeon), summing to 3.8 min."]}}